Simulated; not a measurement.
{"formula": "AuNbS2", "space_group": "P-6m2", "property": "electric field gradients and quadrupole couplings", "method": {"name": "r²SCAN", "program": "dft", "known_error": "These runs use's own PAW data, which differ from the ground state's."}, "notes": ["The gradients are for atoms at rest. Vzz is the tensor's principal value of largest size. A coupling is the size of eQVzz/h, for the isotope's tabulated quadrupole moment Q (Stone, IAEA, INDC(NDS)-0833, 2021).", "Spin–orbit coupling is left out, which can move the gradients at and beside Au. In our tests it moved some heavy elements' by next to nothing, and Bi's in Bi₂Se₃ by over half."], "caution": "Some of these results are doubtful; see the notes after them.", "values": {"sites": {"Au": {"Vzz_1e21_V_per_m2": -41.1, "asymmetry": 0.0, "Vzz_axis": "along c (towards a neighbouring S)", "isotope": "197Au", "quadrupole_coupling_size_MHz": 544, "highest_NQR_line_MHz": 272}, "Nb": {"Vzz_1e21_V_per_m2": -6.19, "asymmetry": 0.0, "isotope": "93Nb", "quadrupole_coupling_size_MHz": 47.9, "highest_NQR_line_MHz": 7.99}, "S": {"Vzz_1e21_V_per_m2": 5.46, "asymmetry": 0.0, "isotope": "33S", "quadrupole_coupling_size_MHz": 9.16, "highest_NQR_line_MHz": 4.58}}}, "structure": {"cell": {"a": 3.351, "c": 7.725}, "sites": [["Au", "1a", 0, 0, 0], ["Nb", "1d", "1/3", "2/3", 0.5], ["S", "2g", 0, 0, 0.3006]], "relaxed_in": "r²SCAN", "starting_structure": "a calculated one, made by putting other elements into a structure from the Materials Project or the Crystallography Open Database and relaxing it with the learned potential PET-OMat"}, "ground_state": {"method": "r²SCAN", "program": "dft", "energy_above_hull_meV_per_atom": 0, "magnetic_order": "none"}, "notes_on_the_results": {"notes": ["By Löwdin's projections in the DFT code, Au's d orbitals hold 9.69 electrons, and dxy + dx²−y² − (dxz + dyz)/2 − dz² is +0.23, with z along the axis of Vzz. These counts move charge from anions to cations, so they compare only between sites with like neighbours, and to about 0.03 electron. A positive imbalance makes Vzz more positive, but uneven p orbitals, which aren't counted, often outweigh it.", "The gradient at Au is less sure than the known error says. Those of linear gold(I) were 11 to 38% too small, and those of square-planar gold(III) up to 1.9 mm/s off, most of all where the measured one is near zero.", "At Nb and S, a coarser mesh of k-points may change the gradient by up to a quarter, or by 0.04 × 10²¹ V/m² where it is small.", "The remaining notes are on the crystal's structure and ground state.", "The ground state's bands, in r²SCAN, touch or overlap only slightly, and that functional can close a real gap."]}, "run_times": {"this_property": ["r²SCAN single point with electric field gradients (4 atoms, 16,335 k-points): 1.7 min on 4 vCPUs (Intel Xeon).", "r²SCAN single point with electric field gradients on a coarser k-mesh as a check (4 atoms, 6,336 k-points): 18 s on 4 vCPUs (Intel Xeon).", "r²SCAN single point (4 atoms, 3,600 k-points): 24 s on 4 vCPUs (AMD EPYC).", "Together these used 9.7 vCPU-minutes."]}}